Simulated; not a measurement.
{"formula": "Ag2(NO3)Br", "space_group": "Pnma", "property": "point defect", "of": {"defect": "Ag vacancy", "site": ["Ag", "4c", 0.2599, 0.25, 0.9733]}, "method": {"name": "r²SCAN supercell at one k-point, searched from several starting structures in PBEsol, corrected for its size, and set against HSE06's band edges", "program": "VASP 6.6.1, with our DFT code for the band edges and the permittivity, and pydefect 0.10.1 for the correction", "known_error": "This sort of defect wasn't checked systematically, but donors' levels deeper than 0.1 eV were 0.4 eV from measured ones on average, and anion vacancies' 0.6 eV, and localised holes were up to 0.8 eV too deep; formation energies were 0.5 eV off for Schottky and Frenkel pairs, nearly all in halides, and a like calculation of neutral oxygen vacancies was 0.8 eV off."}, "notes": ["Charges from +1 to −3 were calculated, in a supercell of 112 atoms whose images lie 12.2 Å apart. There, at one mean-value k-point, away from Γ, VASP relaxed 16 defect structures with PBEsol, and then, with r²SCAN, the best at each charge that the defect held. A relaxation stops, often at its first step in the second functional, once it is predicted to gain under 4 meV more in the first or 8 meV in the second, and that gain is counted. One that runs out of steps may have up to 50 meV left. The size correction (after Kumagai and Oba) uses a static permittivity taken as 9.4 to 9.7 by axis. In our DFT code's perturbation theory with r²SCAN a polar vibration is imaginary, at 61i cm⁻¹, so the crystal has no static permittivity of its own, and that vibration is taken as real and very soft. Of two sites it is on the one that is lowest at a charge of −1, by 0.02 eV in PBEsol. Its other charges were started only there, and on another site its levels may differ.", "The remaining notes are on the crystal's structure and ground state.", "r²SCAN puts Cu's and Ag's filled d levels too high, so such a compound's gap is typically 0.8 to 1.5 eV too narrow, and can close."], "caution": "Some of these results are doubtful; see the notes after them.", "structure": {"cell": {"a": 6.734, "b": 5.08, "c": 13.001}, "sites": [["Ag", "4c", 0.1399, 0.25, 0.2486], ["Ag", "4c", 0.2599, 0.25, 0.9733], ["N", "4c", 0.1456, 0.25, 0.6489], ["Br", "4c", 0.3885, 0.25, 0.4105], ["O", "4c", 0.2882, 0.25, 0.7102], ["O", "8d", 0.0719, 0.0363, 0.6178]], "relaxed_in": "r²SCAN", "starting_structure": "a measured one from the Crystallography Open Database"}, "values": {"host_band_gap_eV": 3.12, "stable_charges": [0, -1], "further_charges_may_be_stable": true, "transition_levels": [{"charges": "0/-1", "above_valence_band_eV": 0.97, "below_conduction_band_eV": 2.15, "kind": "hole localised at the defect"}], "formation_energy_with_fermi_level_at_valence_band_top_eV": {"0": 0.4, "-1": 1.38}, "formation_energy_with_fermi_level_in_mid_gap_eV": -0.18, "growth_for_these_energies": {"chemical_potentials_from_elements_at_0_K_eV": {"Ag": -0.23}, "in_equilibrium_with": ["N₂ gas at 1000 K and 1 bar", "solid AgNO₃ from the Materials Project", "solid AgO from the Materials Project"]}, "opposite_growth": {"chemical_potentials_from_elements_at_0_K_eV": {"Ag": -0.13}, "in_equilibrium_with": ["solid AgO from the Materials Project", "solid Ag₂O from the Materials Project"], "adds_to_formation_energy_eV": 0.1}, "unpaired_electrons": {"0": 1, "-1": 0}, "capture_of_a_carrier": {"charge_before": 0, "captures": "electron", "zero_phonon_line_eV": 2.15, "relaxation_energy_eV": 0.83, "mean_phonon_energy_meV": 50, "huang_rhys_factor": null, "classical_barrier_to_nonradiative_capture_eV": 0.53, "emission_peak_if_radiative_eV": 1.32, "emission_width_at_300_K_eV": 0.55}}, "ground_state": {"method": "r²SCAN", "program": "our DFT code", "energy_above_hull_meV_per_atom": 0, "magnetic_order": "none"}, "notes_on_the_results": {"notes": ["By its imaginary polar vibration the perfect crystal would distort at 0 K, and these numbers are for the undistorted form.", "Aligned by the mean electrostatic potential, HSE06's valence-band top lies 0.68 eV below r²SCAN's, and its conduction-band bottom 0.43 eV above r²SCAN's, whose gap is 2.01 eV with the supercell's settings. Unless it is said below, a deep level stays put while those edges move, so its depth changes by that edge's shift.", "At the level (0/−1) the hole is localised on a single Ag (one with 2 Br and 2 O neighbours). Its energy is taken from the orbital that it empties, in the distorted cell with that orbital filled, since r²SCAN would spread it out, and moves with the valence-band top from r²SCAN to HSE06. It isn't known whether the defect can turn positive, since no starting structure put a second hole into the first one's distortion.", "At a charge of −1, its 4 nearest O (at first 2.64 Å away) move about 0.1 Å outwards, its 3 nearest Br (at first 2.85 to 2.92 Å away) move about 0.1 Å outwards, and its nearest N (at first 3.04 Å away) moves about 0.15 Å outwards. At a charge of 0 the defect has the localised hole. 58% of its orbital is on one Ag, with 16% in all on two Br and 17% in all on two O nearby. The Ag's 2 bonds to O, of 2.62 Å, shorten by 0.41 Å, and its 2 bonds to Br, of 2.65 to 2.72 Å, shorten by between 0.03 and 0.09 Å. The Ag moves 0.32 Å relative to those neighbours.", "By these energies the crystal can't form from Br₂, N₂ and O₂ at 1000 K and 1 bar (−1.08 eV for Br, −1.03 eV for N and −1.10 eV for O), so the growth that needs the least of those gases is taken, whether or not it is the best.", "At a charge of 0 the defect can capture an electron from the conduction-band bottom, which frees 2.15 eV. The atoms then move, by 8.6 amu^½ Å in mass-weighted distance, and give 0.83 eV to phonons, so the emission peaks at 1.32 eV. Of that relaxation, 0.22 eV is the correction for the cell's size, mostly for the ions' polarisation beyond it. The motion and its forces are only those within the cell. By the forces that set off that motion, the phonons' mean energy is 50 meV, and so the Huang–Rhys factor is 16. That makes the band 0.48 eV wide at half its height in the cold, and 0.55 eV at 300 K. The two states' parabolas cross 0.53 eV up, which is the classical barrier to capture without light. Any error in HSE06's gap passes into these energies. Stiff modes rule the phonons' mean energy, and far softer ones the atoms' motion, so that Huang–Rhys factor can't be trusted. The electron is taken from its band's edge, though by this method it first traps itself in this crystal, by 0.47 eV, which would lower the zero-phonon line by as much. In our tests in GaN, this method's emission peaks were 0.15 to 0.9 eV too low.", "By this method a hole also traps itself in the perfect crystal, by 0.49 eV, so no more than the rest of its depth binds it to the defect.", "With the Fermi level less than 1.75 eV below the conduction-band bottom its energy is below zero, so it would form until it had pushed the Fermi level back.", "HSE06 often makes so wide a gap too narrow, by a few tenths of an eV or, in the widest, by over 2 eV, so levels may lie further from one edge or both than is given, and one just inside the true gap may be missed. The edges' error also passes into the formation energies of charged states, and of those with a shallow or localised carrier."]}, "run_times": {"this_property": ["Our DFT code, r²SCAN single point (28 atoms, 24 k-points): 21 s on 4 vCPUs (AMD EPYC).", "Our DFT code, r²SCAN single point (28 atoms, 80 k-points): 11 s on 16 vCPUs (AMD EPYC).", "Our DFT code, HSE06 single point with band energies (28 atoms, 30 k-points, bands at 3 k-points): 4.2 min on 16 vCPUs (AMD EPYC).", "Our DFT code, r²SCAN single point with band energies (28 atoms, 64 k-points, bands at 4 k-points): 11 s on 16 vCPUs (AMD EPYC).", "Our DFT code, r²SCAN DFPT Γ-point phonons, permittivity and Born charges with their ground state (28 atoms, 32 k-points, further k-points of its own for the field's response): 2.0 min on 16 vCPUs (AMD EPYC).", "pydefect, finite-size charge corrections, 23 runs: 2 to 8 s each on 4 vCPUs, summing to 80 s.", "Its runs, timed or not, include those on the perfect crystal, and any on an element, but not those behind its hull of competing phases."]}}